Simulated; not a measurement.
{"series": "acac* → CH3C(O)CC(CH3)O* + H* (acac is acetylacetonate, C5H7O2), on the clean faces of conductors", "what_changes": "the face", "about": "These values are gathered from the members' own records, and the series may have further members that aren't given here. A pair of members is compared in the methods that have both. The methods disagree on it if two put it in opposite orders, each by more than any stated margin, and it's otherwise too close to tell if one is within that margin. Signs are counted likewise. A percentage is null where the mean size is within the margin. Agreement between methods doesn't show that they're right.", "quantities": [{"quantity": "the reaction's energy, in eV", "methods_and_checks": ["Plane-wave PAW DFT. rev-vdW-DF2 made the structures and vibrations, from starts that learned potentials proposed, and r²SCAN+rVV10, optB88-vdW and RPBE are single points on those structures. optB88-vdW is close kin to rev-vdW-DF2, so their agreement shows little, and RPBE has no dispersion, so it binds large fragments too weakly. A star marks what is adsorbed. Each fragment is alone in its cell on a clean face, where a film that grows is crowded and rough. Energies are electronic, with no zero-point energy unless they say so. Against 9 binding energies of H, O and small molecules on Ru, Rh and Ir, derived from measurements, the mean absolute error was 0.33 eV (29% of the mean size) in rev-vdW-DF2, 0.49 (43%) in r²SCAN+rVV10, 0.33 (29%) in optB88-vdW and 0.29 (25%) in RPBE. In rev-vdW-DF2, all of them were too strong. RPBE's error is mostly that of NH₃ and two alkanes, which it binds too weakly or not at all. In rev-vdW-DF2, 7 differences between them of over 0.2 eV (0.61 on average) were 25% off, and 100% had the right sign. So rev-vdW-DF2 missed our pass mark (0.2 eV and 25%, with differences under 50% off and 85% right in sign). Trends between faces are barely tested. No measured case had a halogen, a precursor or a large ligand, or was on Mo or a compound."], "members": [{"member": "CoSi₂(110)", "note": "CH3C(O)CC(CH3)O* moves distant atoms of the slab by up to 0.45 Å, so its energy may include a change of the face itself.", "rev-vdW-DF2": 0.21, "r²SCAN+rVV10": 0.15, "optB88-vdW": 0.2, "RPBE": 0.23}, {"member": "CsCl-type RuSi(110)", "rev-vdW-DF2": -0.08, "r²SCAN+rVV10": 0.0, "optB88-vdW": -0.17, "RPBE": -0.27}, {"member": "Ir(111)", "rev-vdW-DF2": -0.39, "r²SCAN+rVV10": -0.48, "optB88-vdW": -0.36, "RPBE": -0.46}, {"member": "Ir(211)", "rev-vdW-DF2": -0.38, "r²SCAN+rVV10": -0.44, "optB88-vdW": -0.37, "RPBE": -0.48}, {"member": "Mo(110)", "rev-vdW-DF2": -0.52, "r²SCAN+rVV10": -0.54, "optB88-vdW": -0.47, "RPBE": -0.58}, {"member": "NiAl(110)", "rev-vdW-DF2": -0.05, "r²SCAN+rVV10": -0.19, "optB88-vdW": 0.07, "RPBE": 0.21}, {"member": "RhAl(110)", "rev-vdW-DF2": -0.16, "r²SCAN+rVV10": -0.21, "optB88-vdW": -0.14, "RPBE": -0.39}, {"member": "RuAl(100)", "rev-vdW-DF2": -0.01, "r²SCAN+rVV10": 0.02, "optB88-vdW": -0.07, "RPBE": -0.3}], "agreement": {"margin": 0.05, "all methods but RPBE": {"on_each_member's_sign": {"agree": 5, "disagree": 1, "too_close_to_tell": 2}, "on_each_pair's_order": {"agree": 22, "disagree": 2, "too_close_to_tell": 4}}, "all methods": {"on_each_member's_sign": {"agree": 5, "disagree": 1, "too_close_to_tell": 2}, "on_each_pair's_order": {"agree": 21, "disagree": 2, "too_close_to_tell": 5}}, "r²SCAN+rVV10 against rev-vdW-DF2": {"on_each_member's_sign": {"agree": 5, "disagree": 0, "too_close_to_tell": 3}, "on_each_pair's_order": {"agree": 23, "disagree": 0, "too_close_to_tell": 5}, "mean_difference": -0.0387, "mean_absolute_difference_as_percent_of_the_mean_size": 29.4, "mean_absolute_difference_in_changes_between_members_as_percent_of_their_mean_size": 28.1}, "optB88-vdW against rev-vdW-DF2": {"on_each_member's_sign": {"agree": 6, "disagree": 0, "too_close_to_tell": 2}, "on_each_pair's_order": {"agree": 24, "disagree": 0, "too_close_to_tell": 4}, "mean_difference": 0.00875, "mean_absolute_difference_as_percent_of_the_mean_size": 21.7, "mean_absolute_difference_in_changes_between_members_as_percent_of_their_mean_size": 26.6}, "RPBE against rev-vdW-DF2": {"on_each_member's_sign": {"agree": 6, "disagree": 0, "too_close_to_tell": 2}, "on_each_pair's_order": {"agree": 23, "disagree": 0, "too_close_to_tell": 5}, "mean_difference": -0.0825, "mean_absolute_difference_as_percent_of_the_mean_size": 67.8, "mean_absolute_difference_in_changes_between_members_as_percent_of_their_mean_size": 68.3}}}, {"quantity": "the barrier, as the rise from the reactants to the highest of them, the top and the products, in eV", "methods_and_checks": ["Plane-wave PAW DFT. rev-vdW-DF2 made the structures and vibrations, from starts that learned potentials proposed, and r²SCAN+rVV10, optB88-vdW and RPBE are single points on those structures. optB88-vdW is close kin to rev-vdW-DF2, so their agreement shows little, and RPBE has no dispersion, so it binds large fragments too weakly. A star marks what is adsorbed. Each fragment is alone in its cell on a clean face, where a film that grows is crowded and rough. Energies are electronic, with no zero-point energy unless they say so. Against 15 barriers of small molecules on Ru, Rh, Ir and NiAl, derived from measurements (three are those of functionals that match molecular beams, one of them RPBE), the mean absolute error was 0.41 eV (46% of the mean size) in rev-vdW-DF2, 0.50 (55%) in r²SCAN+rVV10, 0.35 (39%) in optB88-vdW and 0.16 (18%) in RPBE. On average rev-vdW-DF2 put the 7 from the gas 0.56 eV (77%) too low, the 5 splittings on the surface 0.29 eV (31%) too low and the 3 recombinations 0.28 eV (22%) too high. In rev-vdW-DF2, 29 differences between them of over 0.2 eV (0.87 on average) were 58% off, and 86% had the right sign. So rev-vdW-DF2 missed our pass mark (0.2 eV and 25%, with differences under 50% off and 85% right in sign). RPBE met it. Trends between faces are barely tested. No measured case had a halogen, a precursor or a large ligand, or was on Mo or a silicide."], "members": [{"member": "CoSi₂(110)", "note": "CH3C(O)CC(CH3)O* moves distant atoms of the slab by up to 0.45 Å, so its energy may include a change of the face itself.", "rev-vdW-DF2": 0.66, "r²SCAN+rVV10": 0.7, "optB88-vdW": 0.67, "RPBE": 0.73}, {"member": "CsCl-type RuSi(110)", "rev-vdW-DF2": 0.59, "r²SCAN+rVV10": 0.64, "optB88-vdW": 0.62, "RPBE": 0.44}, {"member": "Ir(111)", "rev-vdW-DF2": 0.5, "r²SCAN+rVV10": 0.52, "optB88-vdW": 0.51, "RPBE": 0.32}, {"member": "Ir(211)", "rev-vdW-DF2": 0.55, "r²SCAN+rVV10": 0.57, "optB88-vdW": 0.57, "RPBE": 0.51}, {"member": "Mo(110)", "rev-vdW-DF2": 0.48, "r²SCAN+rVV10": 0.42, "optB88-vdW": 0.6, "RPBE": 0.58}, {"member": "NiAl(110)", "rev-vdW-DF2": 0.6, "r²SCAN+rVV10": 0.53, "optB88-vdW": 0.75, "RPBE": 0.84}, {"member": "RhAl(110)", "rev-vdW-DF2": 0.47, "r²SCAN+rVV10": 0.5, "optB88-vdW": 0.45, "RPBE": 0.05}, {"member": "RuAl(100)", "rev-vdW-DF2": 0.95, "r²SCAN+rVV10": 0.82, "optB88-vdW": 1.06, "RPBE": 0.83}], "agreement": {"margin": 0.05, "all methods but RPBE": {"on_each_member's_sign": {"agree": 8, "disagree": 0}, "on_each_pair's_order": {"agree": 15, "disagree": 4, "too_close_to_tell": 9}}, "all methods": {"on_each_member's_sign": {"agree": 7, "disagree": 0, "too_close_to_tell": 1}, "on_each_pair's_order": {"agree": 14, "disagree": 7, "too_close_to_tell": 7}}, "r²SCAN+rVV10 against rev-vdW-DF2": {"on_each_member's_sign": {"agree": 8, "disagree": 0}, "on_each_pair's_order": {"agree": 19, "disagree": 0, "too_close_to_tell": 9}, "mean_difference": -0.0125, "mean_absolute_difference_as_percent_of_the_mean_size": 8.7, "mean_absolute_difference_in_changes_between_members_as_percent_of_their_mean_size": 45.2}, "optB88-vdW against rev-vdW-DF2": {"on_each_member's_sign": {"agree": 8, "disagree": 0}, "on_each_pair's_order": {"agree": 17, "disagree": 1, "too_close_to_tell": 10}, "mean_difference": 0.0538, "mean_absolute_difference_as_percent_of_the_mean_size": 9.8, "mean_absolute_difference_in_changes_between_members_as_percent_of_their_mean_size": 44.6}, "RPBE against rev-vdW-DF2": {"on_each_member's_sign": {"agree": 7, "disagree": 0, "too_close_to_tell": 1}, "on_each_pair's_order": {"agree": 17, "disagree": 3, "too_close_to_tell": 8}, "mean_difference": -0.0625, "mean_absolute_difference_as_percent_of_the_mean_size": 27.5, "mean_absolute_difference_in_changes_between_members_as_percent_of_their_mean_size": 147.0}}}]}